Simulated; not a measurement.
{"formula": "Cu", "space_group": "Fm-3m", "property": "sound speeds, the Debye temperature, and rough estimates of the thermal conductivity", "method": {"name": "Christoffel's equation for sound, starting from the crystal as relaxed in OFR2", "program": "VASP 6.6.1", "run_in": "OFR2", "by_quantity": ["Debye temperature, longitudinal speed of sound, transverse speed of sound: OFR2, from the elastic constants"], "in_general": "The elastic constants, from strained cells in the ground state's own method, give the speeds and the Debye temperature. Cahill's model gives the conductivity of a glass, and Slack's formula a rough one for the crystal, with no scattering calculated and the anharmonicity guessed from Poisson's ratio. In our test on 51 measured crystals, with r²SCAN's elastic constants, Slack's was typically off by a factor of 2.6, either way. The ground state's own program gives the stresses. Our own scripts fit the elastic constants to them, and apply the published formulas."}, "structure": {"cell": {"a": 3.557}, "sites": [["Cu", "4a", 0, 0, 0]], "relaxed_in": "OFR2", "starting_structure": "a measured one from the Crystallography Open Database"}, "values": {"longitudinal_sound_speed_of_a_polycrystal_in_km/s": 5.1, "shear_sound_speed_of_a_polycrystal_in_km/s": 2.52, "Debye_mean_of_the_sound_speeds_in_km/s": 2.78, "highest_sound_speed_in_any_direction_in_km/s": 5.54, "lowest_sound_speed_in_any_direction_in_km/s": 1.82, "acoustic_impedance_of_a_polycrystal_in_MRayl": 47.8, "Debye_temperature_from_the_elastic_constants_in_K": 369, "least_lattice_thermal_conductivity_at_300_K_by_Cahill's_model_in_W/(m_K)": 0.99, "lattice_thermal_conductivity_at_300_K_by_Slack's_formula_in_W/(m_K)": null}, "notes_on_the_results": {"notes": ["Sound, from the elastic constants by VASP's OFR2: in a polycrystal 5.10 km/s lengthwise and 2.52 in shear, from a bulk modulus of 164 GPa, a shear modulus of 59.7 GPa and a density of 9.38 g/cm³. Its acoustic impedance is 47.8 MRayl.", "The three waves' speeds in km/s are 4.68, 3.14 and 3.14 along a. Over all directions they range from 1.82 to 5.54.", "Debye temperature: 369 K, from a mean speed of 2.78 km/s, which is over the single crystal's directions and weights the slowest waves most.", "Cahill's model gives 0.99 W/(m K) at 300 K for the conductivity that its lattice would have as a glass, which is roughly the least that it could have.", "In OFR2 it is a metal, whose electrons carry and scatter heat, so Slack's estimate is left out."]}, "run_times": {"this_calculation": ["The learned potential PET-OMat, finite-difference Hessian to precondition DFT's relaxation, 2 runs (1 atom): 1 s each on 4 vCPUs (Intel Xeon).", "VASP, OFR2 relaxation in a fixed cell for the elastic constants, 2 runs (1 atom, 32×32×32 k-mesh, 1 step): 74 to 93 s each on 16 vCPUs (Intel Xeon).", "Together these used 45 vCPU-minutes."]}}